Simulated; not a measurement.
{"series": "RuCl4* + Al* → RuCl3* + AlCl*, on the clean faces of conductors", "what_changes": "the face", "about": "These values are gathered from the members' own records, and the series may have further members that aren't given here. A pair of members is compared in the methods that have both. The methods disagree on it if two put it in opposite orders, each by more than any stated margin, and it's otherwise too close to tell if one is within that margin. Signs are counted likewise. A percentage is null where the mean size is within the margin. Agreement between methods doesn't show that they're right.", "quantities": [{"quantity": "the reaction's energy, in eV", "methods_and_checks": ["Plane-wave PAW DFT. rev-vdW-DF2 made the structures and vibrations, from starts that learned potentials proposed, and r²SCAN+rVV10, optB88-vdW and RPBE are single points on those structures. optB88-vdW is close kin to rev-vdW-DF2, so their agreement shows little, and RPBE has no dispersion, so it binds large fragments too weakly. A star marks what is adsorbed. Each fragment is alone in its cell on a clean face, where a film that grows is crowded and rough. Energies are electronic, with no zero-point energy unless they say so. Against 9 binding energies of H, O and small molecules on Ru, Rh and Ir, derived from measurements, the mean absolute error was 0.33 eV (29% of the mean size) in rev-vdW-DF2, 0.49 (43%) in r²SCAN+rVV10, 0.33 (29%) in optB88-vdW and 0.29 (25%) in RPBE. In rev-vdW-DF2, all of them were too strong. RPBE's error is mostly that of NH₃ and two alkanes, which it binds too weakly or not at all. In rev-vdW-DF2, 7 differences between them of over 0.2 eV (0.61 on average) were 25% off, and 100% had the right sign. So rev-vdW-DF2 missed our pass mark (0.2 eV and 25%, with differences under 50% off and 85% right in sign). Trends between faces are barely tested. No measured case had a halogen, a precursor or a large ligand, or was on Mo or a compound. In all 26 whole reactions that were checked against tabulated enthalpies (of metal halides, carbonyls and RuO₄), all four methods put the way from the gaseous precursor to the film too far uphill, by a mean 1.6 to 1.9 eV a molecule (47% to 57% of the mean size). Their spread doesn't show this error, and how it's shared among the steps is unknown."], "members": [{"member": "Ru(0001)", "rev-vdW-DF2": -0.17, "r²SCAN+rVV10": -0.05, "optB88-vdW": -0.23, "RPBE": -0.71}, {"member": "RuAl(100)", "note": "RuCl3* is 0.34 eV higher in rev-vdW-DF2 in the lowest pose found with no bond past the usual limit.", "rev-vdW-DF2": -0.12, "r²SCAN+rVV10": 0.09, "optB88-vdW": -0.17, "RPBE": -0.24}, {"member": "RuAl(110)", "rev-vdW-DF2": -0.03, "r²SCAN+rVV10": -0.06, "optB88-vdW": 0.0, "RPBE": -0.3}], "agreement": {"margin": 0.05, "all methods but RPBE": {"on_each_member's_sign": {"agree": 0, "disagree": 1, "too_close_to_tell": 2}, "on_each_pair's_order": {"agree": 0, "disagree": 1, "too_close_to_tell": 2}}, "all methods": {"on_each_member's_sign": {"agree": 0, "disagree": 1, "too_close_to_tell": 2}, "on_each_pair's_order": {"agree": 0, "disagree": 1, "too_close_to_tell": 2}}, "r²SCAN+rVV10 against rev-vdW-DF2": {"on_each_member's_sign": {"agree": 0, "disagree": 1, "too_close_to_tell": 2}, "on_each_pair's_order": {"agree": 0, "disagree": 1, "too_close_to_tell": 2}, "mean_difference": 0.1, "mean_absolute_difference_as_percent_of_the_mean_size": 112.5, "mean_absolute_difference_in_changes_between_members_as_percent_of_their_mean_size": 171.4}, "optB88-vdW against rev-vdW-DF2": {"on_each_member's_sign": {"agree": 2, "disagree": 0, "too_close_to_tell": 1}, "on_each_pair's_order": {"agree": 2, "disagree": 0, "too_close_to_tell": 1}, "mean_difference": -0.0267, "mean_absolute_difference_as_percent_of_the_mean_size": 43.8, "mean_absolute_difference_in_changes_between_members_as_percent_of_their_mean_size": 64.3}, "RPBE against rev-vdW-DF2": {"on_each_member's_sign": {"agree": 2, "disagree": 0, "too_close_to_tell": 1}, "on_each_pair's_order": {"agree": 1, "disagree": 1, "too_close_to_tell": 1}, "mean_difference": -0.31, "mean_absolute_difference_as_percent_of_the_mean_size": 290.6, "mean_absolute_difference_in_changes_between_members_as_percent_of_their_mean_size": 300.0}}}, {"quantity": "the barrier, as the rise from the reactants to the highest of them, the top and the products, in eV", "methods_and_checks": ["Plane-wave PAW DFT. rev-vdW-DF2 made the structures and vibrations, from starts that learned potentials proposed, and r²SCAN+rVV10, optB88-vdW and RPBE are single points on those structures. optB88-vdW is close kin to rev-vdW-DF2, so their agreement shows little, and RPBE has no dispersion, so it binds large fragments too weakly. A star marks what is adsorbed. Each fragment is alone in its cell on a clean face, where a film that grows is crowded and rough. Energies are electronic, with no zero-point energy unless they say so. Against 15 barriers of small molecules on Ru, Rh, Ir and NiAl, derived from measurements (three are those of functionals that match molecular beams, one of them RPBE), the mean absolute error was 0.41 eV (46% of the mean size) in rev-vdW-DF2, 0.50 (55%) in r²SCAN+rVV10, 0.35 (39%) in optB88-vdW and 0.16 (18%) in RPBE. On average rev-vdW-DF2 put the 7 from the gas 0.56 eV (77%) too low, the 5 splittings on the surface 0.29 eV (31%) too low and the 3 recombinations 0.28 eV (22%) too high. In rev-vdW-DF2, 29 differences between them of over 0.2 eV (0.87 on average) were 58% off, and 86% had the right sign. So rev-vdW-DF2 missed our pass mark (0.2 eV and 25%, with differences under 50% off and 85% right in sign). RPBE met it. Trends between faces are barely tested. No measured case had a halogen, a precursor or a large ligand, or was on Mo or a silicide. In all 26 whole reactions that were checked against tabulated enthalpies (of metal halides, carbonyls and RuO₄), all four methods put the way from the gaseous precursor to the film too far uphill, by a mean 1.6 to 1.9 eV a molecule (47% to 57% of the mean size). Their spread doesn't show this error, and how it's shared among the steps is unknown."], "members": [{"member": "Ru(0001)", "note": "Further bonds part past its top.", "rev-vdW-DF2": 0.32, "r²SCAN+rVV10": 0.39, "optB88-vdW": 0.28, "RPBE": 0.36}, {"member": "RuAl(100)", "note": "RuCl3* is 0.34 eV higher in rev-vdW-DF2 in the lowest pose found with no bond past the usual limit. ", "rev-vdW-DF2": 0.4, "r²SCAN+rVV10": 0.53, "optB88-vdW": 0.37, "RPBE": 0.61}, {"member": "RuAl(110)", "rev-vdW-DF2": 0.63, "r²SCAN+rVV10": 0.66, "optB88-vdW": 0.68, "RPBE": 0.8}], "agreement": {"margin": 0.05, "all methods but RPBE": {"on_each_member's_sign": {"agree": 3, "disagree": 0}, "on_each_pair's_order": {"agree": 3, "disagree": 0}}, "all methods": {"on_each_member's_sign": {"agree": 3, "disagree": 0}, "on_each_pair's_order": {"agree": 3, "disagree": 0}}, "r²SCAN+rVV10 against rev-vdW-DF2": {"on_each_member's_sign": {"agree": 3, "disagree": 0}, "on_each_pair's_order": {"agree": 3, "disagree": 0}, "mean_difference": 0.0767, "mean_absolute_difference_as_percent_of_the_mean_size": 17.0, "mean_absolute_difference_in_changes_between_members_as_percent_of_their_mean_size": 32.3}, "optB88-vdW against rev-vdW-DF2": {"on_each_member's_sign": {"agree": 3, "disagree": 0}, "on_each_pair's_order": {"agree": 3, "disagree": 0}, "mean_difference": -0.00667, "mean_absolute_difference_as_percent_of_the_mean_size": 8.9, "mean_absolute_difference_in_changes_between_members_as_percent_of_their_mean_size": 29.0}, "RPBE against rev-vdW-DF2": {"on_each_member's_sign": {"agree": 3, "disagree": 0}, "on_each_pair's_order": {"agree": 3, "disagree": 0}, "mean_difference": 0.14, "mean_absolute_difference_as_percent_of_the_mean_size": 31.1, "mean_absolute_difference_in_changes_between_members_as_percent_of_their_mean_size": 54.8}}}]}